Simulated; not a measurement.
{"series": "GaN with n Lu on cation sites, in a cell of 48 formula units, as a film at +1% strain", "what_changes": "the number n", "about": "These values are gathered from the members' own records, and the series may have further members that aren't given here. A pair of members is compared in the methods that have both. The methods disagree on it if two put it in opposite orders, each by more than any stated margin, and it's otherwise too close to tell if one is within that margin. Signs are counted likewise. A percentage is null where the mean size is within the margin. Agreement between methods doesn't show that they're right.", "quantities": [{"quantity": "the wurtzite phase's gap, in eV", "methods_and_checks": ["DFT, from structures that the learned potential PET-MAD proposed. Each semilocal functional has its own relaxations, and any other method is a single point on those of r²SCAN+rVV10. A film is a bulk cell, strained from its own composition's stress-free wurtzite phase. The gap counts a defect's level. The nearest checks against measurements follow. The HSE06 gap, against AlScN, AlBN, AlYN and ZnMgO films: 12% off on 13 values (mark 10%); the changes are 39% off; 7 of 8 go the right way. This missed our marks."], "members": [{"member": "n = 0 (Ga48N48)", "r²SCAN+rVV10": 2.26, "r²SCAN": 2.26, "PBEsol": 1.79, "LDA": 2.04, "HSE06": 3.15, "G₀W₀@r²SCAN": 3.46}, {"member": "n = 4 (Ga44Lu4N48)", "r²SCAN+rVV10": 2.25, "r²SCAN": 2.25, "PBEsol": 1.8, "LDA": 2.04, "HSE06": 3.11}, {"member": "n = 8 (Ga40Lu8N48)", "r²SCAN+rVV10": 2.26, "r²SCAN": 2.26, "PBEsol": 1.83, "LDA": 2.05, "HSE06": 3.1}, {"member": "n = 16 (Ga32Lu16N48)", "r²SCAN+rVV10": 2.27, "r²SCAN": 2.28, "PBEsol": 1.85, "LDA": 2.05, "HSE06": 3.07}], "agreement": {"margin": 0.03, "all methods": {"on_each_member's_sign": {"agree": 4, "disagree": 0}, "on_each_pair's_order": {"agree": 0, "disagree": 3, "too_close_to_tell": 3}}, "r²SCAN against r²SCAN+rVV10": {"on_each_member's_sign": {"agree": 4, "disagree": 0}, "on_each_pair's_order": {"agree": 0, "disagree": 0, "too_close_to_tell": 6}, "mean_difference": 0.0025, "mean_absolute_difference_as_percent_of_the_mean_size": 0.1, "mean_absolute_difference_in_changes_between_members_as_percent_of_their_mean_size": null}, "PBEsol against r²SCAN+rVV10": {"on_each_member's_sign": {"agree": 4, "disagree": 0}, "on_each_pair's_order": {"agree": 0, "disagree": 0, "too_close_to_tell": 6}, "mean_difference": -0.442, "mean_absolute_difference_as_percent_of_the_mean_size": 19.6, "mean_absolute_difference_in_changes_between_members_as_percent_of_their_mean_size": null}, "LDA against r²SCAN+rVV10": {"on_each_member's_sign": {"agree": 4, "disagree": 0}, "on_each_pair's_order": {"agree": 0, "disagree": 0, "too_close_to_tell": 6}, "mean_difference": -0.215, "mean_absolute_difference_as_percent_of_the_mean_size": 9.5, "mean_absolute_difference_in_changes_between_members_as_percent_of_their_mean_size": null}, "HSE06 against r²SCAN+rVV10": {"on_each_member's_sign": {"agree": 4, "disagree": 0}, "on_each_pair's_order": {"agree": 0, "disagree": 0, "too_close_to_tell": 6}, "mean_difference": 0.848, "mean_absolute_difference_as_percent_of_the_mean_size": 37.5, "mean_absolute_difference_in_changes_between_members_as_percent_of_their_mean_size": null}}}, {"quantity": "the barrier to uniform reversal by the layered hexagonal structure, in meV per formula unit", "methods_and_checks": ["DFT, from structures that the learned potential PET-MAD proposed. Each semilocal functional has its own relaxations, and any other method is a single point on those of r²SCAN+rVV10. A film is a bulk cell, strained from its own composition's stress-free wurtzite phase. A barrier is its top over the starting state, so it leaves out the larger climb from any lower structure on the way. Barriers have no measured values. The nearest checks against measurements follow, for r²SCAN+rVV10. The steepest slope of a uniform reversal's energy against its polarisation, in stress-free cells, against alloy films' coercive fields: 4.0 times as large on 9 values (mark 50%). This missed our marks. In clamped AlScN it's 6 times. Films switch by nuclei and moving walls. That slope's relative changes, against those of coercive fields: the changes are 39% off; 12 of 14 go the right way. This met our marks."], "members": [{"member": "n = 0 (Ga48N48)", "r²SCAN+rVV10": 534.7, "r²SCAN": 530.5, "PBEsol": 509.9, "LDA": 534.3, "HSE06": 536.4, "RPA@r²SCAN": 544.1}, {"member": "n = 4 (Ga44Lu4N48)", "r²SCAN+rVV10": 465.2, "r²SCAN": 462.6, "PBEsol": 441.9, "LDA": 462.7, "HSE06": 471.1}, {"member": "n = 8 (Ga40Lu8N48)", "r²SCAN+rVV10": 405.5, "r²SCAN": 405.1, "PBEsol": 383.1, "LDA": 400.4, "HSE06": 416.6}, {"member": "n = 16 (Ga32Lu16N48)", "r²SCAN+rVV10": 293.5, "r²SCAN": 296.8, "PBEsol": 275.5, "LDA": 286.3, "HSE06": 312.5}], "agreement": {"margin": 2.0, "all methods": {"on_each_member's_sign": {"agree": 4, "disagree": 0}, "on_each_pair's_order": {"agree": 6, "disagree": 0}}, "r²SCAN against r²SCAN+rVV10": {"on_each_member's_sign": {"agree": 4, "disagree": 0}, "on_each_pair's_order": {"agree": 6, "disagree": 0}, "mean_difference": -0.975, "mean_absolute_difference_as_percent_of_the_mean_size": 0.6, "mean_absolute_difference_in_changes_between_members_as_percent_of_their_mean_size": 3.2}, "PBEsol against r²SCAN+rVV10": {"on_each_member's_sign": {"agree": 4, "disagree": 0}, "on_each_pair's_order": {"agree": 6, "disagree": 0}, "mean_difference": -22.1, "mean_absolute_difference_as_percent_of_the_mean_size": 5.2, "mean_absolute_difference_in_changes_between_members_as_percent_of_their_mean_size": 2.7}, "LDA against r²SCAN+rVV10": {"on_each_member's_sign": {"agree": 4, "disagree": 0}, "on_each_pair's_order": {"agree": 6, "disagree": 0}, "mean_difference": -3.8, "mean_absolute_difference_as_percent_of_the_mean_size": 0.9, "mean_absolute_difference_in_changes_between_members_as_percent_of_their_mean_size": 2.9}, "HSE06 against r²SCAN+rVV10": {"on_each_member's_sign": {"agree": 4, "disagree": 0}, "on_each_pair's_order": {"agree": 6, "disagree": 0}, "mean_difference": 9.42, "mean_absolute_difference_as_percent_of_the_mean_size": 2.2, "mean_absolute_difference_in_changes_between_members_as_percent_of_their_mean_size": 7.3}}}, {"quantity": "the barrier on the lowest free path found, in meV per formula unit", "methods_and_checks": ["DFT, from structures that the learned potential PET-MAD proposed. Each semilocal functional has its own relaxations, and any other method is a single point on those of r²SCAN+rVV10. A film is a bulk cell, strained from its own composition's stress-free wurtzite phase. A barrier is its top over the starting state, so it leaves out the larger climb from any lower structure on the way. On a free path the rows of atoms needn't reverse in step, so its barrier depends on the cell's size. The main method is r²SCAN+rVV10. The other methods have only the saddle that is highest in the main one. Barriers have no measured values. The nearest checks against measurements follow, for r²SCAN+rVV10. The steepest slope of a uniform reversal's energy against its polarisation, in stress-free cells, against alloy films' coercive fields: 4.0 times as large on 9 values (mark 50%). This missed our marks. In clamped AlScN it's 6 times. Films switch by nuclei and moving walls. That slope's relative changes, against those of coercive fields: the changes are 39% off; 12 of 14 go the right way. This met our marks."], "members": [{"member": "n = 0 (Ga48N48)", "r²SCAN+rVV10": 121.4, "r²SCAN": 115.4, "PBEsol": 113.9, "LDA": 121.6, "HSE06": 113.6}, {"member": "n = 4 (Ga44Lu4N48)", "r²SCAN+rVV10": 102.2, "r²SCAN": 96.6, "PBEsol": 95.9, "LDA": 102.6, "HSE06": 94.0}, {"member": "n = 8 (Ga40Lu8N48)", "r²SCAN+rVV10": 95.3, "r²SCAN": 90.4, "PBEsol": 89.4, "LDA": 95.6, "HSE06": 88.2}, {"member": "n = 16 (Ga32Lu16N48)", "r²SCAN+rVV10": 70.8, "r²SCAN": 66.1, "PBEsol": 66.7, "LDA": 71.8, "HSE06": 61.7}], "agreement": {"margin": 2.0, "all methods": {"on_each_member's_sign": {"agree": 4, "disagree": 0}, "on_each_pair's_order": {"agree": 6, "disagree": 0}}, "r²SCAN against r²SCAN+rVV10": {"on_each_member's_sign": {"agree": 4, "disagree": 0}, "on_each_pair's_order": {"agree": 6, "disagree": 0}, "mean_difference": -5.3, "mean_absolute_difference_as_percent_of_the_mean_size": 5.4, "mean_absolute_difference_in_changes_between_members_as_percent_of_their_mean_size": 2.9}, "PBEsol against r²SCAN+rVV10": {"on_each_member's_sign": {"agree": 4, "disagree": 0}, "on_each_pair's_order": {"agree": 6, "disagree": 0}, "mean_difference": -5.95, "mean_absolute_difference_as_percent_of_the_mean_size": 6.1, "mean_absolute_difference_in_changes_between_members_as_percent_of_their_mean_size": 6.7}, "LDA against r²SCAN+rVV10": {"on_each_member's_sign": {"agree": 4, "disagree": 0}, "on_each_pair's_order": {"agree": 6, "disagree": 0}, "mean_difference": 0.475, "mean_absolute_difference_as_percent_of_the_mean_size": 0.5, "mean_absolute_difference_in_changes_between_members_as_percent_of_their_mean_size": 1.6}, "HSE06 against r²SCAN+rVV10": {"on_each_member's_sign": {"agree": 4, "disagree": 0}, "on_each_pair's_order": {"agree": 6, "disagree": 0}, "mean_difference": -8.05, "mean_absolute_difference_as_percent_of_the_mean_size": 8.3, "mean_absolute_difference_in_changes_between_members_as_percent_of_their_mean_size": 4.0}}}, {"quantity": "the polarisation that reverses by the layered hexagonal structure, in μC/cm²", "methods_and_checks": ["DFT, from structures that the learned potential PET-MAD proposed. Each semilocal functional has its own relaxations, and any other method is a single point on those of r²SCAN+rVV10. A film is a bulk cell, strained from its own composition's stress-free wurtzite phase. The nearest checks against measurements follow, for r²SCAN+rVV10. The polarisation, against the remanent one of AlScN, AlBN, AlYN, AlGdN, GaScN and ZnMgO films: 7% off on 15 values (mark 10%); the changes are 37% off; 6 of 6 go the right way. This met our marks."], "members": [{"member": "n = 0 (Ga48N48)", "r²SCAN+rVV10": 130.3, "r²SCAN": 129.8, "PBEsol": 129.9, "LDA": 132.6}, {"member": "n = 4 (Ga44Lu4N48)", "r²SCAN+rVV10": 124.6, "r²SCAN": 124.2, "PBEsol": 124.5, "LDA": 126.9}, {"member": "n = 8 (Ga40Lu8N48)", "r²SCAN+rVV10": 118.7, "r²SCAN": 118.4, "PBEsol": 118.7, "LDA": 121.0}, {"member": "n = 16 (Ga32Lu16N48)", "r²SCAN+rVV10": 106.1, "r²SCAN": 106.2, "PBEsol": 106.4, "LDA": 108.2}], "agreement": {"margin": 0.3, "all methods": {"on_each_member's_sign": {"agree": 4, "disagree": 0}, "on_each_pair's_order": {"agree": 6, "disagree": 0}}, "r²SCAN against r²SCAN+rVV10": {"on_each_member's_sign": {"agree": 4, "disagree": 0}, "on_each_pair's_order": {"agree": 6, "disagree": 0}, "mean_difference": -0.275, "mean_absolute_difference_as_percent_of_the_mean_size": 0.3, "mean_absolute_difference_in_changes_between_members_as_percent_of_their_mean_size": 2.4}, "PBEsol against r²SCAN+rVV10": {"on_each_member's_sign": {"agree": 4, "disagree": 0}, "on_each_pair's_order": {"agree": 6, "disagree": 0}, "mean_difference": -0.05, "mean_absolute_difference_as_percent_of_the_mean_size": 0.2, "mean_absolute_difference_in_changes_between_members_as_percent_of_their_mean_size": 2.8}, "LDA against r²SCAN+rVV10": {"on_each_member's_sign": {"agree": 4, "disagree": 0}, "on_each_pair's_order": {"agree": 6, "disagree": 0}, "mean_difference": 2.25, "mean_absolute_difference_as_percent_of_the_mean_size": 1.9, "mean_absolute_difference_in_changes_between_members_as_percent_of_their_mean_size": 0.8}}}]}